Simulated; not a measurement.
{"formula": "Ti4GeAs7", "space_group": "Pm", "property": "electric field gradients and quadrupole couplings", "method": {"name": "r²SCAN", "program": "dft", "known_error": "In our tests on 74 crystals, 83 quadrupole couplings of various elements lay typically 10% from the measured ones, and within 25% four times in five, though small ones can be far off."}, "notes": ["The gradients are for atoms at rest. Vzz is the tensor's principal value of largest size. A coupling is the size of eQVzz/h, for the isotope's tabulated quadrupole moment Q (Stone, IAEA, INDC(NDS)-0833, 2021). A site's number counts its element's sites in the structure's order."], "caution": "Some of these results are doubtful; see the notes after them.", "structure": {"cell": {"a": 6.533, "b": 3.55, "c": 8.671, "beta": 89.98}, "sites": [["Ti", "1a", 0, 0, 0], ["Ti", "1a", 0.498, 0, 0.1788], ["Ti", "1b", 0.0251, 0.5, 0.5045], ["Ti", "1b", 0.5263, 0.5, 0.6732], ["Ge", "1a", 0.3957, 0, 0.8846], ["As", "1a", 0.3377, 0, 0.4869], ["As", "1a", 0.8384, 0, 0.6934], ["As", "1a", 0.892, 0, 0.2955], ["As", "1b", 0.1437, 0.5, 0.7979], ["As", "1b", 0.1861, 0.5, 0.1899], ["As", "1b", 0.635, 0.5, 0.383], ["As", "1b", 0.6769, 0.5, 0.9845]], "relaxed_in": "r²SCAN", "starting_structure": "a guess, made by putting other elements into a known structure and scaling its cell"}, "values": {"sites": {"Ti1": {"Vzz_1e21_V_per_m2": -1.79, "asymmetry": 0.2, "isotope": "49Ti", "quadrupole_coupling_size_MHz": 10.7, "highest_NQR_line_MHz": 2.28}, "Ti2": {"Vzz_1e21_V_per_m2": -2.61, "asymmetry": 0.07, "isotope": "49Ti", "quadrupole_coupling_size_MHz": 15.6, "highest_NQR_line_MHz": 3.33}, "Ti3": {"Vzz_1e21_V_per_m2": -1.59, "asymmetry": 0.3, "isotope": "49Ti", "quadrupole_coupling_size_MHz": 9.49, "highest_NQR_line_MHz": 2.01}, "Ti4": {"Vzz_1e21_V_per_m2": -1.61, "asymmetry": 0.91, "isotope": "49Ti", "quadrupole_coupling_size_MHz": 9.61, "highest_NQR_line_MHz": 1.88}, "Ge": {"Vzz_1e21_V_per_m2": -16.5, "asymmetry": 0.02, "isotope": "73Ge", "quadrupole_coupling_size_MHz": 78.1, "highest_NQR_line_MHz": 13.0}, "As1": {"Vzz_1e21_V_per_m2": 7.0, "asymmetry": 0.7, "Vzz_axis": "at 89° to its shortest bond (to Ti)", "isotope": "75As", "quadrupole_coupling_size_MHz": 52.6, "highest_NQR_line_MHz": 28.4}, "As2": {"Vzz_1e21_V_per_m2": 6.85, "asymmetry": 0.59, "Vzz_axis": "at 47° to its shortest bond (to Ti)", "isotope": "75As", "quadrupole_coupling_size_MHz": 51.5, "highest_NQR_line_MHz": 27.2}, "As3": {"Vzz_1e21_V_per_m2": -21.4, "asymmetry": 0.17, "Vzz_axis": "at 88° to its shortest bond (to As)", "isotope": "75As", "quadrupole_coupling_size_MHz": 161, "highest_NQR_line_MHz": 81.0}, "As4": {"Vzz_1e21_V_per_m2": -15.7, "asymmetry": 0.18, "Vzz_axis": "at 90° to its shortest bond (to Ge)", "isotope": "75As", "quadrupole_coupling_size_MHz": 118, "highest_NQR_line_MHz": 59.5}, "As5": {"Vzz_1e21_V_per_m2": 7.97, "asymmetry": 0.57, "Vzz_axis": "at 54° to its shortest bond (to Ti)", "isotope": "75As", "quadrupole_coupling_size_MHz": 59.9, "highest_NQR_line_MHz": 31.6}, "As6": {"Vzz_1e21_V_per_m2": -21.8, "asymmetry": 0.16, "Vzz_axis": "at 87° to its shortest bond (to As)", "isotope": "75As", "quadrupole_coupling_size_MHz": 164, "highest_NQR_line_MHz": 82.1}, "As7": {"Vzz_1e21_V_per_m2": -5.84, "asymmetry": 1.0, "isotope": "75As", "quadrupole_coupling_size_MHz": 43.9, "highest_NQR_line_MHz": 25.3}}}, "ground_state": {"method": "r²SCAN", "program": "dft", "energy_above_hull_meV_per_atom": 49, "magnetic_order": "none"}, "notes_on_the_results": {"notes": ["By Löwdin's projections, As3's p orbital along the axis of Vzz holds 1.37 electrons, and the two across it 1.03 each on average; As4's p orbital along the axis of Vzz holds 1.35 electrons, and the two across it 1.08 each on average; As6's p orbital along the axis of Vzz holds 1.37 electrons, and the two across it 1.04 each on average. These counts move charge from anions to cations, so they compare only between sites with like neighbours, and to about 0.03 electron. In our tests such counts followed large changes of a gradient, but not always those of about 10%.", "At Ti1, Ti2, Ti3, Ti4 and Ge, a coarser mesh of k-points may change the gradient by up to a quarter, or by 0.04 × 10²¹ V/m² where it is small.", "Where the asymmetry is near 1, Vzz's sign and axis say little."]}, "run_times": {"this_property": ["r²SCAN single point with electric field gradients, 2 runs (12 atoms): 28 s (420 k-points) and 39 s (910 k-points) on 16 vCPUs.", "r²SCAN single point (12 atoms, 420 k-points): 46 s on 16 vCPUs (Intel Xeon).", "Together these used 30 vCPU-minutes."]}}